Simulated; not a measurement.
{"formula": "RhSe2", "space_group": "Pa-3", "property": "relaxed structure and ground state", "method": {"name": "SCAN", "program": "VASP 6.6.1", "in_general": "The crystal is relaxed with density functional theory in VASP, a plane-wave PAW code, using SCAN, a meta-GGA functional, with spin. DFT starts from a learned potential's guess (PET-MAD or PET-OMat) where that lies near the starting structure, and from the starting structure too where the guess goes far. A few collinear magnetic orders are tried wherever a moment survives, and the relaxation keeps the starting symmetry unless such an order lowers it. All this is at 0 K, for perfectly ordered crystals, without zero-point energy, spin–orbit coupling, a Hubbard U or long-range dispersion forces. VASP gives the energies, forces and stresses, and our own optimiser moves the atoms and the cell, with the stress corrected for the finite cutoff."}, "structure": {"cell": {"a": 6.026}, "sites": [["Rh", "4a", 0, 0, 0], ["Se", "8c", 0.3778, 0.3778, 0.3778]], "relaxed_in": "SCAN", "starting_structure": "a calculated one from the Materials Project", "before_relaxation": {"space_group": "Pa-3", "cell": {"a": 6.05}, "sites": [["Rh", "4a", 0, 0, 0], ["Se", "8c", 0.3773, 0.3773, 0.3773]]}}, "values": {"volume_Å3_per_atom": 18.23, "density_g_per_cm3": 7.92, "formation_energy_eV_per_atom": -0.44, "band_gap_eV": 0.0, "magnetic_order": "none"}, "notes_on_the_results": {"notes": ["Relaxed RhSe₂: space group Pa-3, 12 atoms in the primitive cell, 18.23 Å³ per atom, 7.92 g/cm³", "Neighbours: Rh has 6 Se at 2.50 Å [RhSe₆ octahedron, angles 85 to 95°]. Se has 3 Rh at 2.50 Å and 1 Se at 2.55 Å.", "Formation energy: −0.440 eV per atom, from fcc Rh (space group Fm-3m) and trigonal Se (space group P3_121).", "Magnetism: no moments. No lower state came from starting with parallel spins.", "Band gap (SCAN): none, so it is a metal. The density of states at the Fermi level, averaged over about 0.1 eV, is 0.75 per eV per atom."]}, "run_times": {"this_calculation": ["VASP, SCAN single point, 4 runs (12 atoms): from 1.9 min (108 k-points, light settings) to 3.8 min (108 k-points, spin-polarised, light settings) on 4 vCPUs (AMD EPYC), summing to 11 min.", "The learned potential PET-OMat, finite-difference Hessian to precondition DFT's relaxation (12 atoms): 8 s on 4 vCPUs (AMD EPYC).", "VASP, SCAN relaxation (12 atoms, 5×5×5 k-mesh, 3 steps): 91 s on 16 vCPUs (AMD EPYC).", "VASP, SCAN single point with band energies (12 atoms, 250 k-points, bands at 48 k-points): 2.7 min on 16 vCPUs (AMD EPYC).", "Together these used 1.9 vCPU-hours."]}}